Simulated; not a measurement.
{"formula": "TlCu3S2", "space_group": "C2/m", "property": "electronic permittivity and Born charges", "method": {"name": "HSE06 perturbation theory, with the ions held, on the structure from r²SCAN", "program": "dft", "known_error": "In our tests of HSE06 on 19 crystals without moments, the electronic permittivity was typically 2% from the measured one, and at worst 35% too low."}, "notes": ["The indices and the reflectance, at normal incidence, hold well below the gap and above the vibrations, and the polarisability is by Clausius and Mossotti's relation. A single permittivity is a mean over directions, and the single index and the reflectance follow from the mean electronic permittivity. The principal indices are listed lowest first, and the birefringence is their spread.", "Tensors have x along a and y in the plane of a and b, and a Born tensor is that of the atom at its site's listed position, with a row for each direction of the field. An element's sites are numbered in the structure's order.", "The structure's stability wasn't tested in HSE06.", "The values leave out spin–orbit coupling.", "The remaining notes are on the crystal's structure and ground state.", "r²SCAN puts Cu's and Ag's filled d levels too high, so such a compound's gap is typically 0.6 to 1.1 eV too narrow, and can close.", "With spin–orbit coupling a gap in r²SCAN is usually too narrow, so it needn't be nearer the real one than the gap without."], "caution": "Some of these results are doubtful; see the notes after them.", "structure": {"cell": {"a": 14.425, "b": 3.808, "c": 8.417, "beta": 110.99}, "sites": [["Tl", "4i", 0.1393, 0, 0.0504], ["Cu", "4i", 0.0584, 0, 0.4046], ["Cu", "4i", 0.3131, 0, 0.5769], ["Cu", "4i", 0.4115, 0, 0.3625], ["S", "4i", 0.1865, 0, 0.6678], ["S", "4i", 0.4757, 0, 0.7681]], "relaxed_in": "r²SCAN", "starting_structure": "a calculated one from the Materials Project"}, "values": {"electronic_permittivity": 9.18, "refractive_index": 3.03, "principal_refractive_indices": [2.964, 3.057, 3.067], "birefringence": 0.103, "reflectance_below_the_gap": 0.254, "electronic_polarisability_Å3_per_formula_unit": 18.8, "electronic_permittivity_tensor": [[9.26, 0, 0.26], [0, 9.34, 0], [0.26, 0, 8.93]], "born_charges_e": [{"site": "Tl", "mean": 2.37, "tensor": [[1.99, 0, 0.18], [0, 2.0, 0], [0.17, 0, 3.13]]}, {"site": "Cu1", "mean": 0.85, "tensor": [[0.61, 0, 0.4], [0, 1.19, 0], [0.23, 0, 0.75]]}, {"site": "Cu2", "mean": 0.83, "tensor": [[0.95, 0, -0.17], [0, 0.76, 0], [0.06, 0, 0.78]]}, {"site": "Cu3", "mean": 0.74, "tensor": [[0.8, 0, -0.29], [0, 1.09, 0], [-0.23, 0, 0.34]]}, {"site": "S1", "mean": -2.32, "tensor": [[-2.2, 0, -0.26], [0, -2.51, 0], [-0.2, 0, -2.24]]}, {"site": "S2", "mean": -2.47, "tensor": [[-2.14, 0, 0.13], [0, -2.52, 0], [-0.05, 0, -2.75]]}]}, "ground_state": {"method": "r²SCAN", "program": "dft", "energy_above_hull_meV_per_atom": 9, "magnetic_order": "none"}, "notes_on_the_results": {"notes": ["Those differ slightly, which adds to the error of any difference between the runs, and can by itself fail a check.", "The field's first k-mesh was too coarse, so HSE06's response is from a finer one.", "Where the gap without exact exchange is narrow or closed, as it is here, HSE06's electronic permittivity can be far off.", "The remaining notes are on the crystal's structure and ground state.", "Learned potentials relaxed some other structures of this formula and put them higher, and DFT didn't calculate them, so one may still be lower."]}, "run_times": {"this_property": ["HSE06 single point (12 atoms, 36 k-points): 21 s on 16 vCPUs (Intel Xeon).", "HSE06 DFPT permittivity and Born charges with their ground state (12 atoms, 36 k-points): 14 min on 16 vCPUs (Intel Xeon).", "r²SCAN DFPT permittivity and Born charges with their ground state (12 atoms, 36 k-points): 2.6 min on 16 vCPUs (Intel Xeon).", "r²SCAN DFPT permittivity and Born charges with their ground state (12 atoms, 200 k-points, further k-points of its own for the field's response): 2.0 min on 16 vCPUs (AMD EPYC).", "HSE06 DFPT permittivity and Born charges with their ground state (12 atoms, 180 k-points, further k-points of its own for the field's response): 5.5 min on 32 vCPUs (Intel Xeon).", "Together these used 8.0 vCPU-hours."]}}